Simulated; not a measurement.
{"formula": "Cs2AcBiS4", "space_group": "P2/m", "property": "Bader charges", "method": {"name": "r²SCAN+rVV10, with Bader's analysis of the density", "program": "our DFT code", "known_error": "In our tests on over 100 crystals, our DFT code's and VASP's mean charges of an element differed by 0.01 e in the median, and by about 0.3 e at most, in perchlorates, where our DFT code's match a calculation with all the electrons."}, "notes": ["Sites are numbered by element in the order of the structure's list, and are given only where an element's atoms differ by 0.05 e or more.", "A Bader charge is not an oxidation state: in a salt it's usually smaller, and in an alloy it also counts how the atoms share the space.", "Our own script averages the atoms' charges, and gives any maximum of the density on a bond between two like atoms of a non-metal or metalloid to those atoms.", "The values leave out spin–orbit coupling.", "The remaining notes are on the crystal's structure and ground state.", "Without spin–orbit coupling, the gap in r²SCAN+rVV10 of a compound of Pb, Bi or Po can be far wider than the real one, as it is in PbTe and Bi₂Te₃.", "With spin–orbit coupling a gap in r²SCAN+rVV10 is usually too narrow, so it needn't be nearer the real one than the gap without."], "structure": {"cell": {"a": 7.442, "b": 4.314, "c": 8.434, "beta": 107.17}, "sites": [["Cs", "1a", 0, 0, 0], ["Cs", "1e", 0.5, 0.5, 0], ["Bi", "1f", 0, 0.5, 0.5], ["Ac", "1g", 0.5, 0, 0.5], ["S", "2m", 0.2208, 0, 0.6919], ["S", "2n", 0.2575, 0.5, 0.3049]], "relaxed_in": "r²SCAN+rVV10", "starting_structure": "a calculated one from the Alexandria database"}, "values": {"mean_charges_e": {"Cs": 0.79, "Bi": 1.37, "Ac": 2.06, "S": -1.25}, "charges_of_unlike_sites_e": {"S1": -1.2, "S2": -1.3}, "mean_basin_volumes_Å3": {"Cs": 37.6, "Bi": 23.4, "Ac": 24.9, "S": 33.8}}, "ground_state": {"method": "r²SCAN+rVV10", "program": "our DFT code", "energy_above_hull_meV_per_atom": 8, "magnetic_order": "none"}, "run_times": {"this_property": ["Our DFT code, r²SCAN+rVV10 single point with Bader charges (8 atoms, 144 k-points): 43 s on 4 vCPUs (Intel Xeon)."]}}